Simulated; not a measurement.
{"formula": "Sr5Ti4MoO15", "space_group": "Cmmm", "property": "orbital make-up of the electronic states", "method": {"name": "r²SCAN+U (U = 1.4 eV on Ti and 2.7 eV on Mo), with Löwdin's projections of the states", "program": "our DFT code", "known_error": "In our tests on eleven compounds of Cr to Ni, VASP's U, which acts on other orbitals than our DFT code's, gave the d states 1 to 9 points more of the valence edge, in one made the lowest empty state another band's, and moved the d states' centre up by up to 0.4 eV and the anion's p down by up to 0.6 in the five where those were compared, while another choice of orbitals often changes a share by 10 to 60% of itself."}, "notes": ["Our DFT code projects the states on free atoms' orbitals, made orthogonal by Löwdin's method, and our own script averages over energy, so counts and shares are approximate.", "A shell's centre is the mean energy of the middle 80% of its filled states, over all its element's atoms, and its marks are the means around their 10% and 90% points. Its count includes its share of the bonds, so a formally empty shell has one too.", "What a shell has below the lowest energy that is counted, as in the 2s bands of N, O and F, is left out, so its count can be short.", "Energies are from the Fermi level, and states are counted down to −12 eV. A shell may have gaps between its marks, so its centre is a mean and needn't be a level. Weight in a distant band can pull a mark far out, and the centre too.", "The U lowers the filled states of the shell that it acts on and raises the empty ones, so these figures depend on its size.", "Densities of states are of both spins, and are converged to about 5%, except beside narrow peaks and in dips. Those at the Fermi level are averaged over about 0.1 eV, so beside a steep edge they take in its tail.", "The rest of the states lies in shells that aren't named, such as most elements' outer s, or in no orbital, as between the atoms. Most metals' empty p shells aren't projected on, so their neighbours' counts and shares take in part of that weight.", "The empty d shell of Sr is projected on for the shares, and not for the counts.", "The d shell of Sr is wide enough to take in part of the neighbours' states, so its weight at the Fermi level can be too high.", "The remaining notes are on the crystal's structure and ground state.", "r²SCAN+U can choose the wrong magnetic order, or give one to a crystal that really has none."], "caution": "The crystal's structure or ground state is in some doubt; see the notes after the results.", "structure": {"cell": {"a": 5.567, "b": 27.889, "c": 3.911}, "sites": [["Sr", "2a", 0, 0, 0], ["Sr", "4i", 0, 0.2004, 0], ["Sr", "4i", 0, 0.3966, 0], ["Ti", "4j", 0, 0.1009, 0.5], ["Ti", "4j", 0, 0.2994, 0.5], ["Mo", "2c", 0.5, 0, 0.5], ["O", "2b", 0.5, 0, 0], ["O", "4f", 0.25, 0.25, 0.5], ["O", "4i", 0, 0.1016, 0], ["O", "4i", 0, 0.2996, 0], ["O", "8q", 0.2453, 0.0516, 0.5], ["O", "8q", 0.2489, 0.3491, 0.5]], "relaxed_in": "r²SCAN+U (U = 1.4 eV on Ti and 2.7 eV on Mo)", "starting_structure": "a guess, made by putting other elements into another crystal's structure, and relaxing or resizing it with learned potentials"}, "values": {"filled_shells": {"Ti 3d": {"electrons_per_atom": 1.9, "centre_eV": -5.04, "lower_mark_eV": -6.1, "upper_mark_eV": -3.3}, "Mo 4d": {"electrons_per_atom": 3.8, "centre_eV": -4.66, "lower_mark_eV": -7.0, "upper_mark_eV": -0.6}, "O 2p": {"electrons_per_atom": 5.1, "centre_eV": -4.11, "lower_mark_eV": -6.0, "upper_mark_eV": -2.4}}, "states_at_the_fermi_level_per_eV_per_atom": 0.027, "mean_states_per_eV_per_atom_in_ranges_from_the_fermi_level": {"−1.5 to 0 eV": 0.053, "−0.3 to 0 eV": 0.028, "0 to 0.3 eV": 0.027, "0 to 1.5 eV": 0.11}, "shares_at_the_fermi_level_percent": {"Mo 4d": 58, "O 2p": 32, "Ti 3d": 4, "Sr 4d": 3, "the rest": 3}, "states_at_the_fermi_level_per_eV_per_atom_of_its_element": {"Sr 4d": 0.004, "Ti 3d": 0.007, "Mo 4d": 0.38, "O 2p": 0.014}}, "ground_state": {"method": "r²SCAN+U", "program": "our DFT code", "energy_above_hull_meV_per_atom": 5, "magnetic_order": "antiferromagnetic"}, "notes_on_the_results": {"notes": ["Within 1.5 eV of the Fermi level the density of states, per eV and atom and averaged over about 0.1 eV, is highest (0.25) at +1.30 eV. Unaveraged, it is under 0.002, as in a gap or a very light band, from about −1.76 to −1.06 eV.", "The remaining notes are on the crystal's structure and ground state.", "The electrons with a U may settle in several states, and this is the lowest that a search found in this cell.", "The ground state's Fermi level lies about 1.0 eV above a gap of about 0.8 eV, with 4 electrons between them for every 50 atoms.", "The crystal comes out as a metal with its U, which suits insulators: a U favours moments, and an order of charges or orbitals that would open a gap can be missed."]}, "run_times": {"this_property": ["Our DFT code, r²SCAN+U single point with density of states, 2 runs (50 atoms, 108 k-points, 510-point k-mesh for the density of states, spin-polarised): 9.0 to 9.6 min each on 16 vCPUs (AMD EPYC).", "Of these, the runs added for the analysis of the shells (methods run: r²SCAN+U) used 2.5 vCPU-hours.", "Of these, the runs added for the analysis of the Fermi level (methods run: r²SCAN+U) used 2.4 vCPU-hours.", "A calculation may also rest on runs that weren't added for it."]}}